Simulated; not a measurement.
{"formula": "IrSCl", "space_group": "P3m1", "property": "Mössbauer parameters", "of": {"nucleus": "193Ir"}, "method": {"name": "r²SCAN+rVV10", "program": "dft", "known_error": "These runs use's own PAW data, which differ from the ground state's."}, "notes": ["Spin–orbit coupling is left out, which can move the gradients at and beside Ir. In our tests it moved some heavy elements' by next to nothing, and Bi's in Bi₂Se₃ by over half.", "The remaining notes are on the crystal's structure and ground state.", "In our tests on compounds of Rh, Ir, Pd, Pt or Au with oxygen or a halogen, the gap in r²SCAN+rVV10 was typically 30 to 50% narrower than HSE06's, which may itself be too wide.", "With spin–orbit coupling a gap in r²SCAN+rVV10 is usually too narrow, so it needn't be nearer the real one than the gap without."], "values": {"sites": {"Ir": {"isomer_shift_mm_per_s": -0.8, "quadrupole_splitting_mm_per_s": -0.83, "Vzz_1e21_V_per_m2": -5.35, "asymmetry": 0, "Vzz_axis": "along c"}}}, "structure": {"cell": {"a": 3.432, "c": 5.72}, "sites": [["Ir", "1a", 0, 0, 0], ["S", "1b", "1/3", "2/3", 0.2011], ["Cl", "1c", "2/3", "1/3", 0.7265]], "relaxed_in": "r²SCAN+rVV10", "starting_structure": "a calculated one from the Alexandria database"}, "ground_state": {"method": "r²SCAN+rVV10", "program": "dft", "energy_above_hull_meV_per_atom": 47, "magnetic_order": "none"}, "notes_on_the_results": {"notes": ["The parameters are for atoms at rest. Velocities are for the γ ray of 73 keV. The splitting has the sign of eQVzz, for the ground level's tabulated quadrupole moment Q of +751 mb (Stone, IAEA, INDC(NDS)-0833, 2021).", "By Löwdin's projections in the DFT code, Ir's d orbitals hold 7.84 electrons, and dxy + dx²−y² − (dxz + dyz)/2 − dz² is −0.04, with z along the axis of Vzz. These counts move charge from anions to cations, so they compare only between sites with like neighbours, and to about 0.03 electron. A positive imbalance makes Vzz more positive, but uneven p orbitals, which aren't counted, often outweigh it.", "The isomer shift is against Ir metal, from the density at the nucleus by a straight line that is fitted to the measured shifts of 7 sites. So few sites make the known error itself unsure, and five of them are complex ions, which we calculated in salts of our own choice.", "The remaining notes are on the crystal's structure and ground state.", "The crystal's relaxation began in space group Cm with 3 atoms in the primitive cell, and ended within 0.03 Å of the higher symmetry of space group P3m1."]}, "run_times": {"this_property": ["r²SCAN+rVV10 single point with electric field gradients (3 atoms, 640 k-points): 12 s on 4 vCPUs (Intel Xeon).", "r²SCAN+rVV10 single point (3 atoms, 640 k-points): 15 s on 4 vCPUs (Intel Xeon).", "Together these used 1.8 vCPU-minutes."]}}